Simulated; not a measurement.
{"material": "Fm-3m Ni(111) on Im-3m Mo(111)", "family": "joints between two conductors", "design": {"substrate": "Mo", "film": "Ni", "fit": 1}, "method": "One abrupt interface between two stoichiometric slabs in vacuum, at 0 K, with the film strained to the substrate. Indices are on the axes of each space group's standard setting. Each crystal was relaxed beforehand in r²SCAN+rVV10 in VASP. The learned potential PET-MAD ranked its faces and endings, and with D3 chose the arrangement, and but for magnetic metals and some other magnets set the film's thinning and inner displacements and each slab's far face, which DFT holds as they are. r²SCAN+rVV10 in our DFT code (PAW, 480 eV, dipole correction) relaxed up to 6 Å on each side of the interface, and the same atoms of each slab alone, for up to three pairs of endings. The values are those of the pair with the highest work of separation less the cost of its two cuts, which is the potential's less what the bare slabs gain in DFT.", "check_against_measurements": {"summary": "The works were compared with published values for 30 pairs. The 6 pairs of solid elements, whose values rest on estimated surface energies, were 0.27 J/m² off (root mean square), but the 24 of a metal on a carbide, nitride or boride, mostly measured as liquid drops and then raised by 28% (the median by which the solid metals' calculated surface energies exceed their liquids' measured surface tensions), were 1.3 J/m² too high on average, and their differences hardly beat predicting none (1.15 against 1.26 J/m²). The work functions of 41 faces, nearly all of elements, were 0.31 eV off, and 0.11 eV too low on average. Works between other compounds, and the distance, are unchecked. About a fifth of the library was added after this comparison: most of its magnets, ordered alloys and semimetals, every crystal of over 24 atoms, and those with Pr, Nd or a noble gas.", "properties": {"work of separation": {"bar": "missed, with an error in a change of 1.18 J/m², against a bar of 0.45 and 1.44 for predicting no change", "least_change_taken_as_resolved": "1.45 J/m²"}, "contact potential": {"bar": "missed, with an error in a change of 0.41 eV, against a bar of 0.30 and 0.82 for predicting no change", "least_change_taken_as_resolved": "0.45 eV"}}}, "warnings": ["Nothing tests how far the two crystals would react in time, or whether this interface could be grown. Other faces, endings or oxygen contents can give very different values."], "substrate": {"formula": "Mo", "space_group": "Im-3m", "lattice_lengths_A": [3.149, 3.149, 3.149], "face": "(111)", "cells_in_the_ending": 1, "outer_planes_before_relaxing": "Mo, Mo at 0.9 Å, Mo at 1.8 Å, Mo at 2.7 Å", "bare_work_function_eV": 3.99}, "film": {"formula": "Ni", "space_group": "Fm-3m", "lattice_lengths_A": [3.469, 3.469, 3.469], "face": "(111)", "cells_in_the_ending": 1, "outer_planes_before_relaxing": "Ni, Ni at 2.0 Å", "note": "The lattice lengths are the unstrained crystal's, and the bare levels the strained film's.", "bare_work_function_eV": 4.74}, "fit": "3 cells of Ni(111) on 1 of Mo(111), with [11-2] along [10-1], in 17.2 Å² and 31 atoms; the film is strained by +4.8% and +4.8% in the plane and −5.3% along its normal", "values": {"work_of_separation_J_per_m2": 4.71, "shortest_distance_across_A": 2.53, "contact_potential_eV": 0.74}, "standard_errors": {}, "definitions": {"work_of_separation_J_per_m2": "The energy to part the interface into two relaxed slabs, with the film still strained.", "shortest_distance_across_A": "The shortest distance between an atom of the substrate and one of the film.", "contact_potential_eV": "The film's work function less the substrate's, on the bare faces that join."}, "search": ["the learned potential PET-MAD, with D3's dispersion, relaxed 32 placings, and has a work of separation of 4.93 J/m² for this one", "in the search, ferromagnetic Ni kept its bulk's structure throughout"], "other_endings": [], "bonding": "shortest distance across 2.53 Å (Ni–Mo, the film's atom first); contacts within 1.17 times their covalent radii and 0.7 Å of both atoms' shortest: Ni–Mo 58.2 per nm² at 2.53–2.79 Å", "structure": {"cell_A": [[4.453, 0.0, 0.0], [-2.227, 3.856, 0.0], [0.0, 0.0, 35.84]], "symbols": "Mo Mo Mo Mo Mo Mo Mo Mo Mo Mo Mo Mo Mo Ni Ni Ni Ni Ni Ni Ni Ni Ni Ni Ni Ni Ni Ni Ni Ni Ni Ni", "substrate_atoms": 13, "positions_from_the_learned_potential_A": [[-2.22, 3.85, 7.09], [2.23, 1.28, 7.81], [0.0, 2.57, 8.54], [-2.22, 3.85, 9.53], [2.23, 1.28, 10.43], [0.0, 2.57, 11.32], [0.0, 0.0, 12.27], [2.23, 1.29, 13.2], [-0.0, 2.57, 14.09], [4.45, 0.0, 14.95], [2.22, 1.29, 15.92], [-0.0, 2.58, 16.84], [-0.0, 0.0, 17.41], [1.48, 0.01, 28.75], [-0.0, 2.58, 26.85], [2.97, 0.01, 24.95], [1.48, 0.01, 23.06], [-0.0, 2.58, 21.16], [2.97, 0.01, 19.26], [-0.74, 1.29, 28.75], [-0.0, 0.01, 26.85], [0.74, 1.29, 24.95], [-0.74, 1.29, 23.06], [-0.0, 0.01, 21.16], [0.74, 1.29, 19.26], [1.48, 2.58, 28.75], [2.22, 1.29, 26.85], [-1.49, 2.58, 24.95], [1.48, 2.58, 23.06], [2.22, 1.29, 21.16], [-1.49, 2.58, 19.26]], "relaxed_positions_A": [[-2.22, 3.85, 7.09], [2.23, 1.28, 7.81], [0.0, 2.57, 8.54], [-2.22, 3.85, 9.53], [2.23, 1.28, 10.43], [0.0, 2.57, 11.32], [0.0, 0.0, 12.27], [2.24, 1.28, 13.19], [0.01, 2.57, 14.07], [4.47, -0.0, 15.0], [2.25, 1.27, 15.93], [0.02, 2.56, 16.72], [0.01, 0.0, 17.7], [1.5, 0.02, 28.58], [0.02, 2.59, 26.68], [2.99, 0.02, 24.78], [1.46, 0.0, 22.83], [0.01, 2.58, 20.96], [2.26, 0.01, 18.94], [-0.72, 1.3, 28.58], [0.02, 0.02, 26.68], [0.76, 1.3, 24.78], [-0.71, 1.27, 22.83], [0.01, 0.01, 20.49], [1.12, 1.9, 18.94], [1.5, 2.59, 28.58], [2.24, 1.3, 26.68], [-1.47, 2.59, 24.78], [1.51, 2.61, 22.83], [2.24, 1.29, 20.99], [-1.12, 1.94, 18.95]], "largest_force_eV_per_A": 0.044}, "run_times": ["structure search with the learned potential PET-MAD and D3 (31 atoms): 55 s on 16 vCPUs (AMD EPYC).", "r²SCAN+rVV10 relaxation of a slab in our DFT code, 3 runs (13 to 31 atoms): 37 to 796 s each on 16 vCPUs (AMD EPYC, Intel Xeon).", "r²SCAN+rVV10 single point of a slab in our DFT code, 3 runs (13 to 31 atoms): 17 to 142 s each on 16 vCPUs (AMD EPYC)."]}